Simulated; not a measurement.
{"formula": "AgCrTiS4", "space_group": "I2_12_12_1", "property": "Bader charges", "method": {"name": "r²SCAN, with Bader's analysis of the density", "program": "our DFT code", "known_error": "In our tests on over 100 crystals, our DFT code's and VASP's mean charges of an element differed by 0.01 e in the median, and by about 0.3 e at most, in perchlorates, where our DFT code's match a calculation with all the electrons."}, "notes": ["A Bader charge is not an oxidation state: in a salt it's usually smaller, and in an alloy it also counts how the atoms share the space.", "Our own script averages the atoms' charges, and gives any maximum of the density on a bond between two like atoms of a non-metal or metalloid to those atoms.", "The remaining notes are on the crystal's structure and ground state.", "r²SCAN can choose the wrong magnetic order, or give one to a crystal that really has none."], "caution": "The crystal's structure or ground state is in some doubt; see the notes after the results.", "structure": {"cell": {"a": 7.219, "b": 7.323, "c": 10.188}, "sites": [["Ag", "4c", 0, 0.25, 0.1273], ["Cr", "4a", 0.4984, 0, 0.25], ["Ti", "4b", 0.25, 0.766, 0], ["S", "8d", 0.003, 0.4764, 0.5114], ["S", "8d", 0.2201, 0.2516, 0.7376]], "relaxed_in": "r²SCAN", "starting_structure": "a calculated one from the Materials Project"}, "values": {"mean_charges_e": {"Ag": 0.49, "Cr": 1.41, "Ti": 1.88, "S": -0.95}, "mean_basin_volumes_Å3": {"Ag": 20.7, "Cr": 10.0, "Ti": 9.1, "S": 23.7}}, "ground_state": {"method": "r²SCAN", "program": "our DFT code", "energy_above_hull_meV_per_atom": 4, "magnetic_order": "antiferromagnetic"}, "notes_on_the_results": {"notes": ["The remaining notes are on the crystal's structure and ground state.", "The crystal's relaxation began in space group C2 with 14 atoms in the primitive cell, and ended within 0.03 Å of the higher symmetry of space group I2_12_12_1.", "Calculated moments can open a gap as narrow as this crystal's in one that is really a metal, as r²SCAN's do in TaSe₂, though a real gap may also be wider."]}, "run_times": {"this_property": ["Our DFT code, r²SCAN single point with Bader charges (28 atoms, 72 k-points, spin-polarised): 2.1 min on 16 vCPUs (Intel Xeon)."]}}